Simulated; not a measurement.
{"formula": "CuSi3P4", "space_group": "Fmm2", "property": "relaxed structure and formation energy", "method": {"name": "r²SCAN", "program": "dft", "known_error": "On compounds other than oxides and halides in our tests, it missed measured formation enthalpies by 0.06 eV per atom and volumes by 1.6% on average. Its competing phases and elements may have used any of our builds. Put on one zero, their energies agreed within 0.13 meV per atom in nine of ten, but about one magnetic run in fifty ended in another state."}, "notes": ["The hull is built from a list of measured and predicted phases of these elements, in the same method. Most of those were relaxed by a learned potential and then loosely by DFT, which in a few left the potential's cell as it was.", "In our tests the cohesive energies of 22 transition metals missed by 0.4 eV per atom on average, and a compound carries its elements' errors in proportion.", "The states at the Fermi level are averaged over about 0.1 eV.", "A label such as Si1 counts that element's sites, in the structure's order.", "The formation energy is relative to fcc Cu, diamond Si and black P (measured enthalpies usually start from red P or else from white P, which lies higher).", "Our list of phases has no other structure of this formula, so none was compared."], "structure": {"cell": {"a": 7.324, "b": 7.84, "c": 9.976}, "sites": [["Cu", "4a", 0, 0, 0], ["Si", "4a", 0, 0, 0.4952], ["Si", "8b", 0.25, 0.25, 0.2526], ["P", "8c", 0, 0.249, 0.6147], ["P", "8d", 0.2479, 0, 0.867]], "relaxed_in": "r²SCAN", "before_relaxation": {"source": "a calculated one from the Alexandria database", "space_group": "Fmm2", "cell": {"a": 7.344, "b": 7.932, "c": 10.008}, "sites": [["Cu", "4a", 0, 0, 0], ["Si", "4a", 0, 0, 0.4946], ["Si", "8b", 0.25, 0.25, 0.2522], ["P", "8c", 0, 0.2483, 0.6131], ["P", "8d", 0.2481, 0, 0.8653]]}}, "values": {"formation_energy_eV_per_atom": -0.178, "energy_above_hull_meV_per_atom": 73, "cohesive_energy_eV_per_atom": 4.11, "band_gap_eV": 0.0, "states_at_fermi_level_per_eV_per_atom": 0.19, "unenhanced_sommerfeld_coefficient_mJ_per_K2_per_mol_of_atoms": 0.44, "density_g_per_cm3": 3.15, "volume_Å3_per_atom": 17.9, "magnetic_order": "none", "dimensions_of_bonding": 3, "is_polar": true, "nearest_neighbours_Å": {"Cu–P": 2.25, "Si–P": 2.25}, "neighbours": {"Cu": "4 P (2 at 2.25 and 2 at 2.28 Å) [CuP₄ tetrahedron, angles 107 to 120°]", "Si1": "4 P (2 at 2.25 and 2 at 2.29 Å) [SiP₄ tetrahedron, angles 107 to 117°]", "Si2": "4 P (2 at 2.27 and 2 at 2.29 Å) [SiP₄ tetrahedron, angles 106 to 120°]", "P1": "1 Cu at 2.28 Å and 3 Si at 2.29 Å", "P2": "3 Si (1 at 2.25 and 2 at 2.27 Å) and 1 Cu at 2.25 Å"}, "shortest_distances_of_other_pairs_Å": {"Si–Si": 3.61, "Cu–Si": 3.65}, "lowest_mixture_of_other_formulas": [{"formula": "CuSi2P3", "space_group": "Cc", "share_of_atoms": 0.75, "formation_energy_eV_per_atom": -0.275, "structure_is_from": "Alexandria"}, {"formula": "SiP", "space_group": "Cmc2_1", "share_of_atoms": 0.25, "formation_energy_eV_per_atom": -0.182, "structure_is_from": "the Materials Project"}], "energy_above_that_mixture_meV_per_atom": 73}, "notes_on_the_results": {"notes": ["DFT reaches this structure both by itself and after a learned potential has taken the relaxation's first steps. No distortion of lower symmetry was looked for, except any that an order of spins or orbitals brings, so the crystal may be unstable against one.", "Through its 4 P, Cu shares corners with 12 Si. Through its 4 P, each Si shares corners with 4 Cu and 8 Si (Si–P–Si 106 to 120°).", "No moments survive from a start with parallel spins."]}, "run_times": {"relaxation_and_ground_state": ["The learned potential PET-MAD, first guess at the structure, which DFT may not use (8 atoms): 10 s on 4 vCPUs (Intel Xeon).", "r²SCAN single point, 5 runs (8 atoms): from 7 s (75 k-points, spin-polarised) to 13 s (588 k-points) on 4 vCPUs (AMD EPYC), summing to 48 s.", "r²SCAN relaxation (8 atoms, 245 k-points, 9 steps): 10 s on 16 vCPUs (AMD EPYC).", "r²SCAN relaxation (8 atoms, 5×5×5 k-mesh, 6 steps): 10 s on 4 vCPUs (AMD EPYC).", "r²SCAN single point with band energies (8 atoms, 300 k-points, bands at 280 k-points): 12 s on 16 vCPUs (AMD EPYC).", "Together these used 10 vCPU-minutes."]}}